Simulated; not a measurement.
{"step": "SiH2OH* → SiH2* + OH*", "face": "Mo(321)", "about": "Part of a network of reactions for the thermal atomic layer deposition of Mo on itself. The slab was cut from the crystal at rev-vdW-DF2's lattice (a = 3.149 Å), and is 8.2 Å thick, with its lowest 45% of atoms held. It has narrow (110) terraces, between close-packed steps. In rev-vdW-DF2's tests of this slab with Cl, CO and an adatom, a finer k-mesh than the energies' moved an energy of adsorption by up to 0.02 eV (0.9%), a wider cell (where the site was the same) by 0.010 eV (0.5%), and more held layers by 0.007 eV (0.4%), where the percentages are of those energies' mean size.", "method": "Plane-wave PAW DFT in our DFT code. rev-vdW-DF2 made the structures and vibrations, from starts that learned potentials proposed, and r²SCAN+rVV10, optB88-vdW and RPBE are single points on those structures. optB88-vdW is close kin to rev-vdW-DF2, so their agreement shows little, and RPBE has no dispersion, so it binds large fragments too weakly. A star marks what is adsorbed. Each fragment is alone in its cell on a clean face, where a film that grows is crowded and rough. Energies are electronic, with no zero-point energy unless they say so. The slab is Mo66, with its lowest 30 atoms held, in a cell of 1.11 nm² by 25 Å, with a dipole correction. Its k-mesh is 2×2 shifted for structures and 3×3 for energies, which are extrapolated from a Gaussian smearing of 0.2 eV. Each energy had a search for lower electronic states. rev-vdW-DF2's also tested for a magnet, and the other methods have spin only where it found one. Wavenumbers are with the slab held still, so by the reduced mass the stretch of a bond to one of its atoms is too low, by up to about half where that atom is much the lighter. Reactants and products are each at their lowest found, and apart, from runs that aren't among those timed here. Atoms count as bonded within 1.22 times the sum of their covalent radii plus 0.1 Å, and hollows of different stacking aren't told apart.", "search": "The learned potential PET-MAD began 18 scans and 40 guesses with the bonds half made, and refined the lowest, which it also tried at 24 other places. Another learned potential climbed from 32 copies of the lowest tops. DFT tried 3 of the lowest paths, and a lower one may exist. Moves between sites and conformers are taken to be faster than the step. One calculator jumped between all these structures, which is the likely cause of any warning on its trajectory's energy.", "known_errors": ["Against 15 barriers of small molecules on Ru, Rh, Ir and NiAl, derived from measurements (three are those of functionals that match molecular beams, one of them RPBE), the mean absolute error was 0.41 eV (46% of the mean size) in rev-vdW-DF2, 0.50 (55%) in r²SCAN+rVV10, 0.35 (39%) in optB88-vdW and 0.16 (18%) in RPBE. On average rev-vdW-DF2 put the 7 from the gas 0.56 eV (77%) too low, the 5 splittings on the surface 0.29 eV (31%) too low and the 3 recombinations 0.28 eV (22%) too high. In rev-vdW-DF2, 29 differences between them of over 0.2 eV (0.87 on average) were 58% off, and 86% had the right sign. So rev-vdW-DF2 missed our pass mark (0.2 eV and 25%, with differences under 50% off and 85% right in sign). RPBE met it. Trends between faces are barely tested. No measured case had a halogen, a precursor or a large ligand, or was on Mo or a silicide.", "A random 162 steps were searched again on PET-MAD alone, about three times as hard and from another seed. In rev-vdW-DF2 its top was over 0.1 eV lower (about 14% of a typical barrier) in 24, and that much higher in 11. Only 10 of the lower ones were converged saddles that lead to the products, and those were at most 0.5 eV lower.", "As a test of the program alone, VASP made r²SCAN+rVV10 single points on the same structures for 1099 steps of smaller fragments without spin. Its barriers differed from our DFT code's by a mean 0.004 eV (0.6% of their mean size), and by at most 0.03."], "outcome": "The top is a saddle that was converged on DFT's forces, with a negative curvature along its mode. DFT relaxations from its two sides gave the structures before and after it. Those could stop at 0.05 eV/Å, so either may be a shelf and no true minimum.", "top_above_the_reactants_eV": {"rev-vdW-DF2": 0.39, "r²SCAN+rVV10": 0.49, "optB88-vdW": 0.36, "RPBE": 0.56, "range": "0.20 eV, 44% of their mean size (0.13 eV without RPBE)"}, "reaction_energy_eV": {"rev-vdW-DF2": -0.65, "r²SCAN+rVV10": -0.71, "optB88-vdW": -0.66, "RPBE": -0.62, "range": "0.09 eV, 14% of their mean size (0.06 eV without RPBE)", "signs": "agree"}, "rates": {"about": "By transition-state theory, at kT/h over the highest in free energy of the top and the two sides, with no tunnelling, diffusion or count of equivalent paths. Where two fragments meet, a constant is per site, and is to be multiplied by both coverages. The adsorbate's atoms vibrate harmonically on a rigid slab, with imaginary modes and those under 50 cm⁻¹ raised to that, which understates the entropy of what is loosely bound.", "°C": [200, 300, 400], "forward": {"rev-vdW-DF2_zero_point_change_to_the_top_eV": -0.01, "rev-vdW-DF2_prefactor_over_the_top_at_300_°C_per_s": "2.6e+12", "log10_rate_constant_per_s": {"rev-vdW-DF2": [8.3, 9.1, 9.6], "r²SCAN+rVV10": [7.3, 8.2, 8.9], "optB88-vdW": [8.7, 9.4, 9.8], "RPBE": [6.5, 7.5, 8.3], "range": [2.2, 1.9, 1.5], "range_without_RPBE": [1.4, 1.2, 0.9]}}, "backward": {"rev-vdW-DF2_zero_point_change_to_the_top_eV": 0.02, "rev-vdW-DF2_prefactor_over_the_top_at_300_°C_per_s": "3.1e+12", "log10_rate_constant_per_s": {"rev-vdW-DF2": [1.2, 3.2, 4.5], "r²SCAN+rVV10": [-0.5, 1.7, 3.3], "optB88-vdW": [1.4, 3.3, 4.7], "RPBE": [-0.3, 1.9, 3.5], "range": [1.9, 1.6, 1.4], "range_without_RPBE": [1.9, 1.6, 1.4]}}}, "in_rev-vdW-DF2": {"apart": {"SiH2OH*": "Si to 6 Mo; H to 1 Mo (×2)", "OH*": "O to 2 Mo", "SiH2*": "Si to 6 Mo; H to 1 Mo"}, "along_the_path": {"before": {"eV_against_the_top_on_the_structures_mesh": -0.15, "parting_O1–Si3_Å": 1.79, "bonded": "O to 1 Mo; Si to 5 Mo; H to 1 Mo"}, "top": {"eV_against_the_top_on_the_structures_mesh": 0.0, "parting_O1–Si3_Å": 2.11, "bonded": "O to 2 Mo; Si to 4 Mo; H to 1 Mo"}, "after": {"eV_against_the_top_on_the_structures_mesh": -0.67, "parting_O1–Si3_Å": 3.02, "bonded": "O to 2 Mo; Si to 5 Mo; H to 1 Mo"}}, "at_the_top": {"bonds_to_the_slab_Å": {"O1–Mo(s)": [2.16, 2.29], "Si3–Mo(s)": [2.52, 2.59, 2.7, 3.15], "H5–Mo(s)": [1.9]}, "own_bonds_Å": {"O1–H2": 0.98, "O1–Si3": 2.11, "Si3–H4": 1.5, "Si3–H5": 1.66}, "bader_charge_e": -0.76, "bader_charges_e": {"O1": -1.28, "H2": 0.56, "Si3": 1.19, "H4": -0.64, "H5": -0.59}, "work_function_eV": {"clean": 4.45, "with_it": 4.07}, "d_band_centre_of_the_bonded_atoms_when_clean_eV": -0.19, "largest_move_of_a_slab_atom_Å": 0.11, "wavenumbers_cm-1": "199i 123 180 215 283 379 403 519 608 653 810 1248 1364 2066 3570", "structure_Å": "O1 0.00 0.00 1.59; H2 -0.10 -0.18 2.55; Si3 1.20 1.58 0.87; H4 0.97 2.16 2.23; H5 2.81 1.24 1.11; Mo(s) 0.39 -1.44 0.02; Mo(s) -1.66 0.52 0.09; Mo(s) 0.32 1.30 -1.48; Mo(s) 1.31 3.76 -0.73; Mo(s) 3.29 1.81 -0.64"}}, "run_times": ["a search for a fragment's poses with the learned potential PET-MAD (71 atoms): 152 s on 16 vCPUs (AMD EPYC).", "a search for a step's saddles with the learned potential PET-MAD (71 atoms): 1,068 s on 16 vCPUs (AMD EPYC).", "rev-vdW-DF2 search for a saddle and its ends in our DFT code, with the learned potential PET-MAD choosing the steps (71 atoms): 853 s on 16 vCPUs (AMD EPYC).", "rev-vdW-DF2 relaxation of a slab in our DFT code (66 atoms): 29 s on 16 vCPUs (AMD EPYC).", "rev-vdW-DF2 single point on a slab in our DFT code, with a search for lower electronic states, 3 runs (66 to 71 atoms): 16 to 801 s each on 16 vCPUs (AMD EPYC, Intel Xeon).", "r²SCAN+rVV10 single point on a slab in our DFT code, with a search for lower electronic states, 2 runs (66 to 71 atoms): 117 to 149 s each on 16 vCPUs (AMD EPYC).", "optB88-vdW single point on a slab in our DFT code, with a search for lower electronic states, 2 runs (66 to 71 atoms): 36 to 60 s each on 16 vCPUs (AMD EPYC).", "RPBE single point on a slab in our DFT code, with a search for lower electronic states, 2 runs (66 to 71 atoms): 34 to 38 s each on 16 vCPUs (AMD EPYC).", "searches for saddles and their ends with a learned potential, and not DFT (71 atoms): 20 s on one shared H100.", "rev-vdW-DF2 force constants of an adsorbate by finite differences in our DFT code (71 atoms): 961 s on 16 vCPUs (Intel Xeon)."]}